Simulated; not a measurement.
{"formula": "NbNiRu", "space_group": "Amm2", "property": "Bader charges", "method": {"name": "r²SCAN, with Bader's analysis of the density", "program": "our DFT code", "known_error": "In our tests on over 100 crystals, our DFT code's and VASP's mean charges of an element differed by 0.01 e in the median, and by about 0.3 e at most, in perchlorates, where our DFT code's match a calculation with all the electrons."}, "notes": ["Sites are numbered by element in the order of the structure's list, and are given only where an element's atoms differ by 0.05 e or more.", "A Bader charge is not an oxidation state: in a salt it's usually smaller, and in an alloy it also counts how the atoms share the space.", "Our own script averages the atoms' charges, and gives any maximum of the density on a bond between two like atoms of a non-metal or metalloid to those atoms.", "Electrons between the atoms, as in an electride, count as an atom's unless the density has a maximum there."], "caution": "The crystal's structure or ground state is in some doubt; see the notes after the results.", "structure": {"cell": {"a": 3.789, "b": 3.731, "c": 11.765}, "sites": [["Nb", "2a", 0, 0, 0], ["Nb", "2a", 0, 0, 0.3096], ["Ni", "2b", 0.5, 0, 0.1519], ["Ni", "2b", 0.5, 0, 0.4889], ["Ru", "2a", 0, 0, 0.6493], ["Ru", "2b", 0.5, 0, 0.8185]], "relaxed_in": "r²SCAN", "starting_structure": "a calculated one from the Alexandria database"}, "values": {"mean_charges_e": {"Nb": 1.17, "Ni": -0.46, "Ru": -0.71}, "charges_of_unlike_sites_e": {"Ni1": -0.38, "Ni2": -0.54, "Ru1": -0.6, "Ru2": -0.82}, "mean_basin_volumes_Å3": {"Nb": 12.8, "Ni": 12.5, "Ru": 16.3}}, "ground_state": {"method": "r²SCAN", "program": "our DFT code", "energy_above_hull_meV_per_atom": 51, "magnetic_order": "ferromagnetic", "kind_of_order_is_decided_in_this_method": false}, "notes_on_the_results": {"notes": ["The remaining notes are on the crystal's structure and ground state.", "The magnetic order is undecided, since the lowest states are too close to rank with confidence. DFT often gives a metal weak moments that the real one lacks, so this one's may not be real."]}, "run_times": {"this_property": ["Our DFT code, r²SCAN single point with Bader charges (6 atoms, 1,080 k-points, spin-polarised): 4.2 min on 4 vCPUs (AMD EPYC)."]}}